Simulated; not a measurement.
{"formula": "Hf2TiNi2Pd2As4", "space_group": "Pm", "property": "orbital make-up of the electronic states", "method": {"name": "r²SCAN, with Löwdin's projections of the states", "program": "our DFT code", "known_error": "In our tests on 61 crystals, our DFT code and VASP agreed within 0.05 eV on a centre and 1 point on a share nine times in ten, but another choice of orbitals often changes a share by 10 to 60% of itself, and typically moves a centre by 0.1 eV, or by 0.3 for an early metal's d and 0.7 for a metal's p."}, "notes": ["Our DFT code projects the states on free atoms' orbitals, made orthogonal by Löwdin's method, and our own script averages over energy, so counts and shares are approximate.", "A shell's centre is the mean energy of the middle 80% of its filled states, over all its element's atoms, and its marks are the means around their 10% and 90% points. Its count includes its share of the bonds, so a formally empty shell has one too.", "Energies are from the Fermi level, and states are counted down to −12 eV, or −17 for Hf 5d, Ti 3d, As 4s and As 4p. A shell may have gaps between its marks, so its centre is a mean and needn't be a level. Weight in a distant band can pull a mark far out, and the centre too.", "Densities of states are of both spins, and are converged to about 5%, except beside narrow peaks and in dips. Those at the Fermi level are averaged over about 0.1 eV, so beside a steep edge they take in its tail.", "The rest of the states lies in shells that aren't named, such as most elements' outer s, or in no orbital, as between the atoms. Most metals' empty p shells aren't projected on, so their neighbours' counts and shares take in part of that weight.", "These states are calculated without spin–orbit coupling, which would split Hf 5d."], "caution": "The crystal's structure or ground state is in some doubt; see the notes after the results.", "values": {"filled_shells": {"Hf 5d": {"electrons_per_atom": 3.1, "centre_eV": -3.35, "lower_mark_eV": null, "upper_mark_eV": -0.8}, "Ti 3d": {"electrons_per_atom": 2.9, "centre_eV": -2.29, "lower_mark_eV": -6.2, "upper_mark_eV": -0.6}, "Ni 3d": {"electrons_per_atom": 8.9, "centre_eV": -2.4, "lower_mark_eV": -4.3, "upper_mark_eV": -1.0}, "Pd 4d": {"electrons_per_atom": 9.2, "centre_eV": -3.82, "lower_mark_eV": -5.7, "upper_mark_eV": -1.8}, "As 4s": {"electrons_per_atom": 1.6, "centre_eV": -12.21, "lower_mark_eV": -13.1, "upper_mark_eV": -7.6}, "As 4p": {"electrons_per_atom": 3.8, "centre_eV": -4.38, "lower_mark_eV": -6.6, "upper_mark_eV": -1.3}}, "states_at_the_fermi_level_per_eV_per_atom": 0.11, "mean_states_per_eV_per_atom_in_ranges_from_the_fermi_level": {"−1.5 to 0 eV": 0.55, "−0.3 to 0 eV": 0.16, "0 to 0.3 eV": 0.36, "0 to 1.5 eV": 0.58}, "shares_at_the_fermi_level_percent": {"Ti 3d": 25, "Ni 3d": 22, "Hf 5d": 20, "As 4p": 19, "Pd 4d": 8, "As 4s": 1, "the rest": 5}, "states_at_the_fermi_level_per_eV_per_atom_of_its_element": {"Hf 5d": 0.12, "Ti 3d": 0.3, "Ni 3d": 0.13, "Pd 4d": 0.048, "As 4s": 0.003, "As 4p": 0.057}}, "structure": {"cell": {"a": 6.434, "b": 3.811, "c": 7.36, "beta": 90.62}, "sites": [["Hf", "1a", 0, 0, 0], ["Hf", "1b", 0.0766, 0.5, 0.6119], ["Ti", "1a", 0.5107, 0, 0.1254], ["Ni", "1a", 0.9154, 0, 0.3606], ["Ni", "1b", 0.1549, 0.5, 0.2498], ["Pd", "1a", 0.3935, 0, 0.7338], ["Pd", "1b", 0.6944, 0.5, 0.871], ["As", "1a", 0.2982, 0, 0.4061], ["As", "1a", 0.7874, 0, 0.6613], ["As", "1b", 0.2931, 0.5, 0.9508], ["As", "1b", 0.7757, 0.5, 0.2146]], "relaxed_in": "r²SCAN", "starting_structure": "a calculated one from the Open Quantum Materials Database"}, "ground_state": {"method": "r²SCAN", "program": "our DFT code", "energy_above_hull_meV_per_atom": 0, "magnetic_order": "none"}, "notes_on_the_results": {"notes": ["Part of Hf 5d lies far down, among the s bands, which pull its lower mark down to −8.7 eV, so that isn't given as a value.", "Within 1.5 eV of the Fermi level the density of states, per eV and atom and averaged over about 0.1 eV, is highest (1.00) at −0.80 eV. Within 1.5 eV of the Fermi level it is lowest (0.11) at the Fermi level.", "The remaining notes are on the crystal's structure and ground state.", "The ground state's bands, in r²SCAN, touch or overlap only slightly, and that functional can close a real gap."]}, "run_times": {"this_property": ["Our DFT code, r²SCAN single point with density of states (11 atoms, 270 k-points, 1,530-point k-mesh for the density of states): 1.7 min on 16 vCPUs (AMD EPYC)."]}}